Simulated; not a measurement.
{"film": "amorphous In–Zn oxide (In:Zn = 1:1)", "defect": "none", "method": "Plane-wave PAW DFT in VASP 6.6.1, with the potentials In_d, Ga_d_GW, Zn, O and H, at 450 eV, in a periodic amorphous cell of about 72 metal atoms, made self-consistent at the one k-point (¼, ¼, ¼). Each run begins with a rough one in PBEsol, which in a charged cell gives a BRMIX warning, as it starts from neutral atoms. Every run is a single point at a structure that r²SCAN relaxed in our DFT code, in a cell that a learned potential had quenched. r²SCAN and LAK are meta-GGAs, and HSE06 is a screened hybrid. A quadrupole coupling, as NMR sees it, is C_Q = eQV_zz/h, where V_zz is the largest principal value in size of the electric field gradient at the nucleus, with the atoms at rest and no spin. η is that tensor's asymmetry, from 0 to 1, and near 1 the sign of C_Q means little. Q is 2.85783 for ²H, −25.58 for ¹⁷O, 772 for ¹¹⁵In, 107 for ⁷¹Ga and 122 for ⁶⁷Zn, in mb (Pyykkö, Mol. Phys. 116, 1328, 2018), the last good to 8%. The cores are frozen, so their polarisation is left out. Semicore r²SCAN frees the s and p shells under the metals' d shells, with their _sv_GW potentials at 520 eV. In, Ga and Zn count as bonded to O within 2.65, 2.35 and 2.5 Å, and to H within 2.45, 2.2 and 2.25, and H to O within 1.3.", "film's_making": "The film is modelled by 7 cubic, periodic and stoichiometric cells of 162 atoms, with no surface and no hydrogen of their own. A learned potential cooled each from a melt, at 10 K/ps from 1,900 to 700 K, at no pressure. 5 more of this film's cells were dropped for beginning to crystallise. r²SCAN relaxed the cells to zero pressure, though a cube keeps a shear stress of about 1 GPa, and aged them: it put a vacancy (neutral, and +2) or a proton at each O, or a hydride beside each metal atom, relaxed, undid that and relaxed again, and kept any form that was over 0.04 eV lower with no O–O or metal–metal bond. A wider search can still find lower ones. A sputtered or ALD film isn't made so, and its structure may differ.", "known_errors": "Against PySCF's r²SCAN with all electrons in 11 small molecules, the gradients at In, Ga and Zn were on average 10 to 12% too small with the usual potentials, and 2 to 4% with semicore ones, which free the next s and p shells. With either they were about 4% too small at O, and 3% too large at H. In four cells of amorphous InGaZnO₄, semicore potentials raised In's by 10%, Ga's by 9% and Zn's by 4%. No value here is corrected for that. In five defects' cells with the usual potentials, a cutoff of 600 eV or four k-points moved an element's in r²SCAN by under 1% on average. No larger cell was tried, and no second code has repeated a film.", "lab_check": "Against seven measured couplings of Zn, Ga and O in crystalline oxides and hydroxides, r²SCAN's median miss was 20%, which misses our bar of 15%, LAK's 20% and HSE06's 18%. r²SCAN's were 20 to 26% too small at three Ga, 43% at the one Zn, and up to 17% too large at three O. With semicore potentials, which we tried afterwards, its median miss was 18%. We found none at In or H, or in a film.", "series": "Quadrupole couplings: perfect cells of amorphous In–Zn oxide (In:Zn = 1:1)", "cell": {"name": "cell 2", "atoms": "In36 Zn36 O90", "side_Å": 12.77, "film's_density_g/cm³": 6.32}, "¹¹⁵In": {"columns": "the atom (and its neighbours), its shortest and longest bonds in Å, C_Q in MHz in r²SCAN, LAK, HSE06 and semicore r²SCAN, and η in r²SCAN", "rows": ["0 (5 O) 2.09 2.28 244 241 256 273 0.38", "1 (5 O) 2.03 2.21 199 197 209 221 0.98", "2 (5 O) 2.06 2.21 256 254 267 267 0.48", "3 (6 O) 2.17 2.28 -141 -139 -149 -166 0.56", "4 (5 O) 2.05 2.17 176 174 184 193 0.16", "5 (6 O) 2.14 2.44 -187 -185 -197 -200 0.95", "6 (5 O) 2.01 2.35 232 231 245 234 0.92", "7 (6 O) 2.08 2.50 -250 -248 -264 -273 0.85", "8 (6 O) 2.12 2.35 228 225 238 255 0.33", "9 (5 O) 2.06 2.21 -225 -224 -238 -242 0.73", "10 (6 O) 2.12 2.37 -159 -157 -169 -167 0.45", "11 (5 O) 2.03 2.40 230 229 243 233 0.28", "12 (6 O) 2.07 2.31 -222 -221 -234 239 0.98", "13 (5 O) 2.05 2.45 225 223 236 -225 0.93", "14 (6 O) 2.11 2.26 -138 -137 -146 -138 0.62", "15 (6 O) 2.09 2.26 141 139 147 -142 0.85", "16 (5 O) 2.04 2.33 -276 -273 -290 310 0.99", "17 (5 O) 2.05 2.57 232 230 246 262 0.85", "18 (6 O) 2.11 2.30 173 173 181 183 0.49", "19 (6 O) 2.07 2.31 191 191 201 200 0.86", "20 (6 O) 2.13 2.36 -205 -204 -217 -222 0.26", "21 (5 O) 2.05 2.25 81 80 87 80 0.50", "22 (6 O) 2.13 2.26 -150 -149 -158 -161 0.33", "23 (4 O) 2.07 2.11 235 230 249 265 0.42", "24 (6 O) 2.18 2.28 172 169 182 199 0.29", "25 (5 O) 2.08 2.42 175 173 186 174 0.50", "26 (6 O) 2.09 2.38 132 130 137 -135 0.81", "27 (5 O) 2.05 2.59 -202 -200 -217 -224 0.76", "28 (5 O) 2.06 2.24 293 288 308 329 0.86", "29 (4 O) 2.02 2.16 283 279 301 305 0.46", "30 (6 O) 2.09 2.48 321 318 338 347 0.67", "31 (5 O) 2.01 2.38 -384 -380 -409 -399 0.18", "32 (6 O) 2.09 2.52 -224 -223 -237 -243 0.20", "33 (5 O) 2.06 2.16 81 82 82 86 0.69", "34 (5 O) 2.08 2.18 182 181 192 196 0.97", "35 (6 O) 2.08 2.27 127 123 134 135 0.52"], "mean_size_of_C_Q_MHz": {"all": {"r²SCAN": 205, "LAK": 203, "HSE06": 216, "semicore r²SCAN": 220}, "the 17 with 5 O": {"r²SCAN": 217, "LAK": 215, "HSE06": 229, "semicore r²SCAN": 232}, "the 17 with 6 O": {"r²SCAN": 186, "LAK": 184, "HSE06": 196, "semicore r²SCAN": 200}}}, "⁶⁷Zn": {"columns": "the atom (and its neighbours), its shortest and longest bonds in Å, C_Q in MHz in r²SCAN, LAK, HSE06 and semicore r²SCAN, and η in r²SCAN", "rows": ["36 (4 O) 1.92 2.12 21.1 21.6 21.7 21.7 0.66", "37 (4 O) 1.93 2.06 15.8 16.2 16.0 17.0 0.70", "38 (4 O) 1.93 2.01 19.3 19.7 19.7 20.5 0.60", "39 (4 O) 1.91 2.06 -12.9 -12.9 -13.2 -13.1 0.75", "40 (5 O) 1.92 2.29 17.2 17.5 17.8 16.7 0.94", "41 (5 O) 1.98 2.14 14.0 14.4 14.0 14.9 0.19", "42 (4 O) 1.97 2.02 20.0 20.4 20.2 21.7 0.91", "43 (4 O) 1.90 2.03 14.7 14.9 15.0 14.7 0.58", "44 (4 O) 1.90 2.16 34.9 35.5 35.6 35.5 0.57", "45 (4 O) 1.88 2.30 29.8 30.4 30.7 30.3 0.72", "46 (4 O) 1.89 1.98 -15.6 -15.7 -16.2 -16.2 0.56", "47 (5 O) 1.95 2.20 12.0 12.2 12.1 11.5 0.88", "48 (4 O) 1.94 2.05 -15.9 -16.1 -16.5 15.7 0.93", "49 (4 O) 1.98 2.00 -8.5 -8.7 -8.8 -9.2 0.59", "50 (4 O) 1.95 2.05 26.6 27.2 26.8 28.3 0.47", "51 (4 O) 1.89 2.08 -24.4 -24.6 -25.8 -25.8 0.19", "52 (4 O) 1.92 2.05 -21.9 -22.2 -22.7 -22.7 0.22", "53 (4 O) 1.99 2.04 15.4 15.8 15.7 16.2 0.68", "54 (4 O) 1.95 2.02 -14.4 -14.6 -15.0 -15.1 0.95", "55 (4 O) 1.90 2.19 30.6 31.1 31.2 31.2 0.95", "56 (4 O) 1.91 2.03 -13.3 -13.5 -13.9 -14.1 0.71", "57 (4 O) 1.92 2.04 21.3 21.8 21.8 21.8 0.31", "58 (5 O) 1.98 2.30 -14.7 -15.0 -15.0 15.0 0.93", "59 (4 O) 1.94 2.00 -16.1 -16.3 -16.7 -17.6 0.90", "60 (4 O) 1.93 2.01 12.6 12.9 13.0 12.8 0.50", "61 (5 O) 1.91 2.45 22.1 22.7 22.8 21.8 0.15", "62 (4 O) 1.93 2.08 -16.0 -16.3 -16.4 -16.4 0.34", "63 (4 O) 1.92 1.98 18.4 18.9 18.8 19.3 0.71", "64 (4 O) 1.92 2.05 23.7 24.2 24.4 24.1 0.58", "65 (4 O) 1.89 2.08 33.7 34.3 34.4 35.7 0.61", "66 (4 O) 1.95 2.03 22.7 23.1 23.3 23.4 0.70", "67 (4 O) 1.95 2.01 33.5 34.2 33.7 35.5 0.30", "68 (4 O) 1.94 2.08 21.8 22.2 22.3 22.6 0.35", "69 (4 O) 1.95 2.07 17.3 17.5 17.5 17.7 0.94", "70 (4 O) 1.91 2.10 -21.6 -21.8 -22.7 -22.9 0.87", "71 (5 O) 2.06 2.22 23.5 24.3 23.9 24.9 0.44"], "mean_size_of_C_Q_MHz": {"all": {"r²SCAN": 19.9, "LAK": 20.3, "HSE06": 20.4, "semicore r²SCAN": 20.7}, "the 30 with 4 O": {"r²SCAN": 20.5, "LAK": 20.8, "HSE06": 21.0, "semicore r²SCAN": 21.3}, "the 6 with 5 O": {"r²SCAN": 17.2, "LAK": 17.7, "HSE06": 17.6, "semicore r²SCAN": 17.5}}}, "¹⁷O": {"columns": "the atom (and its neighbours), its shortest and longest bonds in Å, C_Q in MHz in r²SCAN, LAK, HSE06 and semicore r²SCAN, and η in r²SCAN", "rows": ["72 (In2Zn) 1.92 2.18 4.46 4.19 4.65 4.45 0.33", "73 (InZn3) 1.95 2.20 1.41 -1.34 -1.51 1.40 0.99", "74 (In3) 2.05 2.08 4.73 4.32 5.05 4.72 0.50", "75 (In3Zn) 1.93 2.50 2.75 2.54 2.91 2.75 0.49", "76 (In2Zn2) 1.91 2.18 1.43 1.39 1.47 1.42 0.75", "77 (In4) 2.17 2.32 -0.75 -0.73 -0.77 -0.74 0.57", "78 (In2Zn2) 1.98 2.11 2.34 2.21 2.47 2.32 0.78", "79 (In2Zn) 1.89 2.14 6.35 6.04 6.56 6.33 0.34", "80 (In2Zn2) 1.92 2.44 -1.22 -1.08 -1.35 -1.22 0.60", "81 (In2Zn2) 2.01 2.31 3.00 2.85 3.17 2.99 0.89", "82 (In3Zn) 1.96 2.59 2.47 2.37 -2.63 2.46 0.92", "83 (In4) 2.15 2.45 1.70 1.60 1.78 1.70 0.84", "84 (In3Zn) 2.05 2.20 1.27 1.28 1.28 1.27 0.24", "85 (InZn3) 2.01 2.30 3.14 2.97 3.24 3.11 0.65", "86 (In3) 2.05 2.20 3.94 3.64 4.16 3.93 0.69", "87 (Zn4) 1.91 2.10 1.88 1.79 1.95 1.87 0.97", "88 (In2Zn2) 1.97 2.40 3.73 3.53 3.83 3.69 0.39", "89 (InZn3) 1.93 2.18 -1.97 -1.84 -2.07 -1.96 0.94", "90 (In2Zn2) 1.90 2.29 2.73 2.60 2.84 2.73 0.15", "91 (In3Zn) 2.19 2.26 -2.61 -2.47 -2.78 -2.60 0.39", "92 (InZn3) 1.91 2.25 -1.13 -1.06 -1.23 -1.13 0.92", "93 (InZn3) 1.93 2.18 -2.01 -1.87 -2.21 -2.00 0.88", "94 (In2Zn2) 2.01 2.23 -3.27 -3.13 -3.43 -3.24 0.83", "95 (In3Zn) 1.99 2.52 -2.80 -2.75 -2.86 -2.78 0.52", "96 (In4) 2.12 2.57 2.74 2.53 2.91 2.71 0.73", "97 (InZn2) 1.91 2.03 4.43 4.08 4.66 4.42 0.83", "98 (In3Zn) 1.98 2.33 -2.60 -2.45 -2.74 -2.59 0.87", "99 (In4) 2.11 2.18 -1.40 -1.39 -1.40 -1.39 0.94", "100 (In2Zn2) 2.03 2.34 4.24 3.97 4.39 4.21 0.46", "101 (In2Zn2) 1.97 2.22 -1.60 -1.55 -1.68 -1.58 0.81", "102 (InZn3) 1.95 2.24 2.74 2.62 2.81 2.73 0.83", "103 (In2Zn2) 1.89 2.21 -2.10 -2.03 -2.18 -2.08 0.82", "104 (In3Zn) 1.99 2.27 -0.99 -0.93 -1.00 -0.98 0.69", "105 (In2Zn2) 1.92 2.13 1.47 1.31 1.60 1.48 0.54", "106 (In2Zn2) 1.99 2.24 -1.51 -1.39 -1.66 -1.50 0.52", "107 (In2Zn) 1.98 2.16 3.82 3.55 4.04 3.81 0.62", "108 (In3) 2.02 2.27 6.07 5.68 6.36 6.06 0.02", "109 (InZn2) 1.89 2.07 4.74 4.32 4.99 4.74 0.11", "110 (In3Zn) 2.06 2.36 1.79 1.71 1.90 1.79 0.87", "111 (In2Zn2) 1.94 2.25 1.21 1.11 1.31 1.21 0.83", "112 (InZn3) 1.98 2.16 0.88 0.82 0.97 0.89 0.35", "113 (In3Zn) 2.11 2.45 3.38 3.21 3.55 3.38 0.90", "114 (In3Zn) 2.02 2.31 -1.92 -1.88 -1.95 -1.89 0.70", "115 (In4) 2.15 2.27 2.96 2.86 3.06 2.95 0.77", "116 (In2Zn2) 1.99 2.42 2.73 2.57 2.88 2.72 0.53", "117 (In2Zn2) 1.94 2.18 -4.07 -3.81 -4.31 -4.05 0.71", "118 (In2Zn2) 1.97 2.09 -1.23 -1.17 -1.31 -1.23 0.45", "119 (InZn3) 1.96 2.17 2.16 2.15 2.17 2.14 0.99", "120 (In2Zn2) 1.93 2.26 2.50 2.37 2.62 2.50 0.32", "121 (In2Zn2) 2.00 2.32 -2.45 -2.39 -2.52 -2.46 0.26", "122 (InZn2) 1.91 2.09 3.06 2.77 3.27 3.06 0.50", "123 (In3Zn) 2.01 2.26 2.53 2.44 2.66 2.53 0.51", "124 (In4) 2.16 2.48 2.89 2.54 3.17 2.90 0.74", "125 (In3Zn) 1.98 2.38 3.00 2.74 3.23 2.99 0.26", "126 (In2Zn) 1.98 2.09 5.28 4.80 5.61 5.26 0.51", "127 (In2Zn2) 1.98 2.16 1.70 1.60 1.84 1.70 0.60", "128 (In2Zn2) 2.01 2.26 3.39 3.23 3.56 3.39 0.18", "129 (In3) 2.06 2.14 4.87 4.47 5.18 4.86 0.56", "130 (InZn3) 1.97 2.11 -4.27 -3.97 -4.53 -4.26 0.49", "131 (In2Zn2) 1.91 2.28 -2.57 -2.50 -2.74 -2.57 0.87", "132 (In3Zn) 2.01 2.38 -3.93 -3.67 -4.20 -3.92 0.60", "133 (InZn3) 1.98 2.15 1.95 1.85 2.07 1.94 0.70", "134 (InZn3) 1.92 2.35 3.82 3.66 3.87 3.79 0.44", "135 (In4) 2.10 2.18 1.49 1.45 1.55 1.47 0.91", "136 (InZn3) 1.90 2.09 -2.16 -1.98 -2.32 -2.15 0.75", "137 (InZn3) 1.90 2.18 1.34 1.31 1.37 1.34 0.43", "138 (InZn3) 1.93 2.13 -1.10 -1.01 -1.26 -1.10 0.33", "139 (InZn3) 1.95 2.14 -1.75 -1.68 -1.81 -1.75 0.19", "140 (In3Zn) 2.00 2.35 1.92 1.76 2.10 1.93 0.67", "141 (In2Zn2) 1.94 2.18 2.74 2.62 2.87 2.74 0.38", "142 (In4) 2.06 2.28 1.57 1.41 1.70 1.56 0.87", "143 (InZn3) 1.95 2.08 -3.21 -3.01 -3.41 -3.19 0.51", "144 (In3Zn) 1.90 2.32 1.46 1.38 1.55 1.45 0.40", "145 (InZn2) 1.94 2.08 3.30 3.15 3.48 3.30 0.12", "146 (InZn3) 1.93 2.24 1.54 1.43 1.64 1.54 0.52", "147 (InZn2) 1.92 2.05 5.77 5.40 6.03 5.75 0.09", "148 (In3Zn) 1.95 2.28 -2.04 -1.93 -2.17 -2.03 0.89", "149 (InZn3) 1.98 2.14 -2.14 -2.04 -2.22 -2.13 0.71", "150 (In3Zn) 2.00 2.25 2.38 2.27 2.52 2.37 0.57", "151 (In2Zn2) 2.04 2.25 -2.81 -2.64 -3.01 -2.81 0.12", "152 (In3Zn) 2.08 2.25 -2.89 -2.77 -3.05 -2.87 0.67", "153 (In2Zn) 2.01 2.24 3.33 -3.21 3.52 3.31 1.00", "154 (In2Zn2) 1.95 2.17 1.77 1.73 1.86 1.77 0.52", "155 (In3) 2.09 2.12 4.32 3.96 4.62 4.31 0.53", "156 (In3Zn) 2.11 2.30 2.61 2.43 2.83 2.62 0.84", "157 (InZn3) 1.88 2.34 -1.67 -1.64 -1.63 -1.65 0.56", "158 (In2Zn2) 1.96 2.37 2.59 2.40 2.68 2.56 0.64", "159 (InZn3) 1.90 2.17 4.33 4.14 4.48 4.30 0.13", "160 (In2Zn2) 1.93 2.14 -1.81 -1.69 -1.98 -1.80 0.87", "161 (In4) 2.14 2.24 -2.08 -1.96 -2.18 -2.06 0.81"], "mean_size_of_C_Q_MHz": {"all": {"r²SCAN": 2.67, "LAK": 2.51, "HSE06": 2.81, "semicore r²SCAN": 2.66}, "the 15 with 3 metals": {"r²SCAN": 4.56, "LAK": 4.24, "HSE06": 4.81, "semicore r²SCAN": 4.56}, "the 75 with 4 metals": {"r²SCAN": 2.29, "LAK": 2.17, "HSE06": 2.41, "semicore r²SCAN": 2.28}}}, "run_times": ["r²SCAN ground state, with core levels and field gradients, in VASP (162 atoms): 1,083 s on 16 vCPUs (AMD EPYC).", "LAK ground state, with core levels and field gradients, in VASP (162 atoms): 742 s on 16 vCPUs (AMD EPYC).", "HSE06 ground state, with core levels and field gradients, in VASP (162 atoms): 3,029 s on 16 vCPUs (AMD EPYC).", "semicore r²SCAN ground state, with core levels and field gradients, in VASP (162 atoms): 2,026 s on 16 vCPUs (Intel Xeon)."]}